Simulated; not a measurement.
{"formula": "MgAu2F8", "space_group": "P2_1/c", "property": "point defect", "of": {"defect": "S on F's site", "site": ["F", "4e", 0.4287, 0.6974, 0.2788]}, "method": {"name": "HSE06 supercell at one k-point, with the atoms held where r²SCAN left them after a search in PBEsol, and corrected for its size", "program": "VASP 6.6.1, with our DFT code for the band gap and the permittivities, and pydefect 0.10.1 for the correction"}, "notes": ["Each charge's spin was chosen at a k-point that splits degenerate levels, and in PBEsol unless another came close there, so a higher one may be the true one. Only the nearest neighbours are listed, so longer bonds may be left out.", "The remaining notes are on the crystal's structure and ground state.", "In our tests on compounds of Rh, Ir, Pd, Pt or Au with oxygen or a halogen, the gap in r²SCAN was typically 30 to 50% narrower than HSE06's, which may itself be too wide.", "With spin–orbit coupling a gap in r²SCAN is usually too narrow, so it needn't be nearer the real one than the gap without."], "caution": "Some of these results are doubtful; see the notes after them.", "structure": {"cell": {"a": 5.494, "b": 5.543, "c": 10.694, "beta": 109.55}, "sites": [["Mg", "2a", 0, 0, 0], ["Au", "4e", 0.3715, 0.206, 0.3363], ["F", "4e", 0.0739, 0.0986, 0.19], ["F", "4e", 0.1671, 0.2109, 0.4553], ["F", "4e", 0.3251, 0.6866, 0.521], ["F", "4e", 0.4287, 0.6974, 0.2788]], "relaxed_in": "r²SCAN", "starting_structure": "a measured one from the Crystallography Open Database"}, "values": {"host_band_gap_eV": 4.18, "stable_charges": [1, 0, -1], "transition_levels": [{"charges": "+1/0", "above_valence_band_eV": 1.71, "below_conduction_band_eV": 2.47}, {"charges": "0/-1", "above_valence_band_eV": 3.65, "below_conduction_band_eV": 0.53}]}, "ground_state": {"method": "r²SCAN", "program": "our DFT code", "energy_above_hull_meV_per_atom": 0, "magnetic_order": "none"}, "notes_on_the_results": {"notes": ["Charges from +3 to −1 were calculated, in a supercell of 88 atoms whose images lie 11.1 Å apart. There, at one mean-value k-point, away from Γ, VASP relaxed 22 defect structures with PBEsol, and then, with r²SCAN, the best at each charge that the defect held. A relaxation stops, often at its first step in the second functional, once it is predicted to gain under 4 meV more in the first or 8 meV in the second, and that gain is counted. One that runs out of steps may have up to 50 meV left. The size correction (after Kumagai and Oba) uses a static permittivity of 3.8 to 4.9 by axis. Of three sites it is on the one that is lowest at a charge of −1, by 0.13 and 0.21 eV in PBEsol. Its other charges were started only there, and on another site its levels may differ. Of the four sites that F has, only three were calculated.", "VASP then ran HSE06 on four of the defect's structures and on the perfect cell, with the atoms held. Those are the states that were stable in r²SCAN or might become so, and the hybrid hasn't tested any other charge. The valence-band top is the perfect cell's highest level, moved by r²SCAN's step from its k-point to the true top, and the gap of 4.2 eV is HSE06's by our DFT code. These values leave out spin–orbit coupling, which narrows the ground state's gap by 0.14 eV.", "As the Fermi level rises through the gap, the defect's charge goes from +1 to 0, then −1. (+1/0) lies 1.71 eV above the valence-band top and 2.47 eV below the conduction-band bottom. (0/−1) lies 3.65 eV above the valence-band top and 0.53 eV below the conduction-band bottom.", "Counting from the valence-band top, the study from r²SCAN's energies, in the same gap, has (+1/0) at 1.74 eV; (0/−1) at 3.58 eV.", "At a charge of −1, it has 2 Au at 2.25 Å and 1 F at 2.72 Å, where F had 1 Au at 1.90 Å, and lies 0.6 Å off the site, and one F atom has moved 0.9 Å off its site. At a charge of 0, with one unpaired electron and 92% of the atoms' spin on one S and one F, it has 1 F at 2.17 Å and 2 Au at 2.25 Å, where F had 1 Au at 1.90 Å, and lies 0.8 Å off the site, and one F atom has moved 1.0 Å off its site. At a charge of +1, with two unpaired electrons and 70% of the atoms' spin on one S, it has 1 Au at 2.20 Å and 2 F at 2.63 to 2.68 Å, where F had 1 Au at 1.90 Å, and lies 0.3 Å off the site.", "Not every starting structure settled in the search for a distortion that traps a hole at a charge of −1, so a lower state at a charge of 0 may have been missed.", "In the study in r²SCAN, the last electron at a charge of −1 is bound hardly more deeply, if at all, than one that traps itself in the perfect crystal, which gains 0.97 eV with its self-interaction avoided. So it may belong or pass to the host, and that charge may not be stable. HSE06 often makes so wide a gap too narrow, by a few tenths of an eV or, in the widest, by over 2 eV, so levels may lie further from one edge or both than is given, and one just inside the true gap may be missed.", "The remaining notes are on the crystal's structure and ground state.", "Learned potentials relaxed some other structures of this formula and put them higher, and DFT didn't calculate them, so one may still be lower."], "on_the_method": {"known_error": "Only two deep acceptors' levels were checked, which were 0.06 and 0.13 eV deeper than measured."}}, "run_times": {"this_property": ["Our DFT code, r²SCAN single point (22 atoms, 36 k-points): 12 s on 4 vCPUs (AMD EPYC).", "Our DFT code, HSE06 single point with band energies (22 atoms, 36 k-points, bands at 4 k-points): 2.1 min on 16 vCPUs (AMD EPYC).", "Our DFT code, r²SCAN single point with band energies (22 atoms, 72 k-points, bands at 4 k-points): 19 s on 4 vCPUs (AMD EPYC).", "Our DFT code, r²SCAN DFPT Γ-point phonons, permittivity and Born charges with their ground state (22 atoms, 48 k-points, further k-points of its own for the field's response): 86 s on 16 vCPUs (AMD EPYC).", "pydefect, finite-size charge corrections, 27 runs: 2 to 4 s each on 4 vCPUs, summing to 66 s.", "Its runs, timed or not, include those on the perfect crystal, and the semilocal search for the defect's structures."]}}